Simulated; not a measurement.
{"title": "Selective deposition: HfCl₄ [hafnium tetrachloride] on a layer of the inhibitor butanal on bare Mo(110)", "layer": {"each_molecule_binds_by": "butanal → C₄H₇O* + ½ H₂", "molecules_in_the_full_cell": 9, "molecules_per_nm2": 5.9, "note": "The layer is taken as given here, whether or not it would form and last at a process's temperature."}, "notation": "A star marks what is bound to the surface, and an inhibitor's group is written as its formula in square brackets.", "series": [{"series": "Selective deposition: HfCl₄ [hafnium tetrachloride] on a layer of butanal on each surface", "what_changes": "the surface"}, {"series": "Selective deposition: each precursor on a layer of butanal on bare Mo(110)", "what_changes": "the precursor"}, {"series": "Selective deposition: HfCl₄ [hafnium tetrachloride] on a layer of each inhibitor on bare Mo(110)", "what_changes": "the inhibitor"}], "method": {"slab": "The slab was cut from the bulk crystal, with 4 atomic layers. The lowest 2 are held at the bulk's places. Its pattern was then repeated in a wider cell. Learned potentials proposed the layer's packing. For this record DFT relaxed all but the 44 held atoms of the slab's 196 (Mo₈₈C₃₆H₆₃O₉), in a periodic cell of 12.96 by 13.34 Å at 117° (1.54 nm²) that is 32.5 Å high. Those atoms and that height are the full layer's.", "dft": "Plane-wave PAW DFT, with a cutoff of 540 eV (around which the plane waves fade out), a 2×2 mesh of k-points shifted from Γ by 0.5 and 0.5 of a step, Gaussian smearing of 0.2 eV and a dipole correction. Each gas is one molecule in a box, at the same cutoff. Structures were converged on r²SCAN+rVV10's own forces, to 0.05 eV/Å, or at worst 0.1, unless a doubt says otherwise, by our optimiser, in which a learned potential only chooses the next point. Each energy is then a single point with a search for lower electronic states, magnetic ones included. The values in optB88-vdW and rev-vdW-DF2 are such single points on r²SCAN+rVV10's structures, and not those methods' own minima or saddles.", "search": "The structures were proposed by the potential PET-MAD (PET-MAD-S 1.6, learned from r²SCAN without spin), with D3(BJ) added. For binding, the whole precursor was dropped on the layer from up to 28 starts, and the lowest were briefly annealed with the layer. A reaction's own start counts as bound too, unless the potential's way in to it has a hump that would hinder it. A lower start behind such a hump is noted, or listed as a reaction if it binds by over 1.8 eV. Each search's energies count from the lowest, in DFT, of a few forms of the layer alone, among them any lower one that it had itself made. These reactions were searched, unless a note says otherwise: the sort that is fastest on the clean face and up to two others, at the roomiest places that the layer leaves, and the likeliest of a few sorts of attack on the inhibitor. For each, the precursor was lowered into the layer from up to 28 starts, held with its bonds half made, and annealed. The lowest structures were climbed to saddles, or scanned along those bonds. Where the top was low, the precursor was also drawn back out by stages, to look for a higher point on its way in. DFT then converged the best path's top and its products, but didn't follow the path between them. A saddle has a negative curvature in DFT along the reacting bonds, and may have soft unstable motions besides. Where none was reached, the top is a structure that springs held, without the springs' energy, which can lie above or below the true saddle. Where the way in has a top too, the values are for the one whose free energy at 500 K is estimated to be higher, and each rate takes whichever is higher by its own method and temperature. A second learned potential also annealed some of the best structures, and its structure is used where DFT found that clearly lower. A lower pose or path, or another reaction altogether, may exist.", "states": "All of these are r²SCAN+rVV10's, unless a key names another method. An atom's number is its place in the cell, and a bonded neighbour is any atom within about 1.3 times the sum of the covalent radii, which at a saddle can be a mere contact. Energies count from the surface before the step, with any arriving gas far away. The dipole is the whole cell's, and is positive where its positive end is on top. The room above a site is the mean distance to the inhibitors' nearest heavy atom from points 1.5, 3 and 4.5 Å above it, each counted up to 6 Å. Positions are those of the precursor and the atoms that hold it, with the vacuum along +z.", "rates": "Rates are by transition-state theory, from each named method's energies on r²SCAN+rVV10's structures, with a value for each temperature. The spread is the range of the methods' logarithms. rev-vdW-DF2 and optB88-vdW are close kin, so their agreement shows little. Gases are ideal, with their translation, rigid rotation, symmetry number and spin. Vibrations from the clean face are r²SCAN+rVV10's harmonic ones for the same sort of state without the inhibitor, so they leave out any entropy that crowding takes. Estimated vibrations come from a rule of ours, which turns a gas's rigid motions into soft vibrations and is fitted to calculated ones, so their prefactors are only typical ones. On 919 calculated states, most of them outside that fit, it misses the free energy's thermal part by 12% on average (about 13-fold in a rate at 280 °C), and by far more with bulky ligands, so it's shifted to match a like calculated state where there is one. Every site is taken to cover 0.2 nm², to match the calculated one, to ignore its neighbours and to trap each molecule that strikes it while it's empty. Desorption follows from that by detailed balance. “At once” marks a constant over kT/h, about 10¹³ s⁻¹, where this theory fails and no spread is given. A reaction's rate is how fast an unreacted site is converted for good, if that were its only reaction. A product can fall back until its by-product leaves, or until a further step uses it up, which is assumed to take a second. Only the time that a site spends unreacted is counted, so a rate can exceed that step's. The rate includes the wait for a molecule, so it can't exceed the collisions, and methods that all reach that limit may still differ on the barrier. Tunnelling, other conformers and a weakly bound molecule's free gliding are left out, so the spread isn't the whole error. These are single steps on an ideal face, and not rates of growth."}, "known_errors": ["This method's transition states missed our check against measurements: r²SCAN+rVV10 put 18 of 19, mostly of small molecules on silicon and metals, lower against the gas than experiments do, and was off by 0.38 eV on average (76% of their mean size, or 3.7 decades in a rate at 250 °C), and rev-vdW-DF2 by 0.30 eV (59%). A second check judged r²SCAN+rVV10's mean errors by pass marks that we fixed beforehand. Its measurements are mostly of small molecules, and its desorptions mostly of weakly bound ones, near 200 K. The 55 free-energy barriers to desorption from metals were 22% off, mostly too high, which passes, but is no better than guessing one value for all (rev-vdW-DF2 was 30% off, mostly too low, and misses). Without Au and Ag r²SCAN+rVV10's error is 32%, which would miss. The 31 on bare oxides and graphite were 18% off, which passes (rev-vdW-DF2 was 29% off, and misses). The 20 prefactors of desorption were 1.5 decades off, mostly too high, which only just passes, but is no better than guessing one value for all. The 16 free-energy barriers to a first reaction on metals were 26% off, mostly too low, which misses (rev-vdW-DF2 was 26% off, mostly too low, and misses). The 14 free-energy barriers to a layer's decomposition on metals were 51% off, mostly too high, which misses, and is no better than guessing one value for all (rev-vdW-DF2 was 50% off, and misses). The worst was four times too high, in a perfect layer that left its fragments no free site, and 3 more layers gave no value. The 10 chances that a precursor reacts at a collision were 4.2 decades off, too high in 8, which misses, and is no better than guessing one value for all (rev-vdW-DF2 was 4.0 decades off, too high in 8, and misses). About half of those references are our estimates from the dose that saturates a face, whereas the calculation is for its best site. The 12 chances that H₂ or CH₄ reacts at a collision with a metal were 1.6 decades off, too high in 12, which passes (rev-vdW-DF2 was 1.0 decades off, too high in 10, and passes). The 43 full layers' densities were 27% off, which misses. On metals the outcome was right for 42 of 43 molecules that react on heating, and 18 of 27 that leave whole, which misses. Another 5 of its slowest cases hadn't ended. No rate was checked for a precursor of Mo, Ru or Hf, on a native oxide, or for any precursor on a layer.", "The layer is one packing in a small periodic cell, on an ideal slab, and a missing molecule repeats in every cell. A real layer has a range of gaps, and boundaries and dirt, and can spread aside to make room. A co-reactant can also change it, as by hydrolysing a silane's remaining ligands. So these numbers don't say whether a real film grows. No barrier in a layer has been checked against a measurement.", "Forty cases on layers were searched again, from another seed and with twice the effort. In r²SCAN+rVV10, 76 bound states moved by 0.06 eV on average (5% of the binding), and three were lower by 0.2 to 0.9 eV. 126 reactions' tops moved by 0.15 eV (13% of their mean distance from the gas's level): 12 were lower by 0.2 to 1.3 eV, and 14 higher by 0.2 to 1.0. So the fastest rate at 250 °C moved over a hundredfold on 17 of 75 faces. Both searches share their potentials and their rules for sites, and can miss the same path.", "Outside the rates, energies are electronic ones, extrapolated to no smearing, with no zero-point, thermal or entropy terms and no spin–orbit coupling. They hold for this slab and coverage, and the slab's size wasn't varied for this case.", "These are calculated steps on ideal slabs, and no forecast of whether or where a film grows, even where the methods agree. A rule that we built on such steps called 22 of 50 published cases of selective deposition rightly (44%), where always saying “no selectivity” gets 25."], "on_the_full_layer": {"the_layer_alone": {"room_above_the_roomiest_site_Å": 1.9, "work_function_eV": 3.06, "dipole_e_Å": 1.51}, "binding": {"value": {"quantity": "adsorption energy of the whole precursor, which is negative where it binds", "eV": {"r²SCAN+rVV10": -0.51, "optB88-vdW": -0.6, "rev-vdW-DF2": -0.42}, "agreement": "The slab's 3 methods with dispersion agree on the sign, and span 0.18 eV, or 35% of r²SCAN+rVV10's value."}, "held_by": "no bond or hydrogen bond, going by distances", "shortest_distances_Å": {"its Hf to an inhibitor's H": 3.07}, "height_of_its_Hf_above_the_undisturbed_layer's_highest_heavy_atom_Å": 1.6, "bader_charge_of_the_bound_molecule_e": 0.0}, "reactions": [{"sort": "scission of its Hf–Cl bond", "equation": "HfCl₄ → HfCl₃* + Cl*"}, {"sort": "an attack at the O that anchors the inhibitor, with a ligand going to the face's Mo", "equation": "[C₄H₇O]* + HfCl₄ → Cl* + [C₄H₇O]HfCl₃*"}], "rates": {"celsius": [150, 250, 350], "gas_pressure_Pa": 10, "log10_collisions_with_a_site_per_second": [4.2, 4.1, 4.1], "the_whole_molecule": {"vibrations": "estimated", "entropy_of_adsorption_J_per_mol_K_at_250_C_and_1_bar": -164, "desorption": {"log10_prefactor_per_second_at_250_C": 16.5, "arrhenius_activation_energy_eV_at_250_C": {"r²SCAN+rVV10": 0.39, "optB88-vdW": 0.49}, "log10_rate_constant_per_second": {"r²SCAN+rVV10": [11.8, 12.7, "at once"], "rev-vdW-DF2": [12.8, "at once", "at once"], "optB88-vdW": [10.6, 11.7, 12.5], "spread": [2.2, null, null]}}, "log10_share_of_sites_taken_if_it_did_not_react": {"r²SCAN+rVV10": [-7.6, -8.6, -9.2], "rev-vdW-DF2": [-8.6, -9.4, -9.9], "optB88-vdW": [-6.4, -7.6, -8.4], "spread": [2.2, 1.8, 1.5]}}, "reactions": [{"equation": "HfCl₄ → HfCl₃* + Cl*"}, {"equation": "[C₄H₇O]* + HfCl₄ → Cl* + [C₄H₇O]HfCl₃*, where the inhibitor's group is in square brackets", "note": "By r²SCAN+rVV10 at 250 °C its product mostly falls back, so its rate rests on the assumed further step, and would be higher if that is quicker.", "vibrations": "estimated", "over_its_transition_state_from_the_bound_molecule": {"log10_prefactor_per_second_at_250_C": 12.5, "log10_rate_constant_per_second": {"r²SCAN+rVV10": [-8.9, -4.8, -2.0], "rev-vdW-DF2": [-10.7, -6.2, -3.2], "optB88-vdW": [-7.8, -4.0, -1.3], "spread": [2.9, 2.2, 1.9]}}, "log10_rate_per_site_per_second_if_it_were_the_only_reaction": {"r²SCAN+rVV10": [-16.9, -16.0, -15.6], "rev-vdW-DF2": [-19.8, -18.4, -17.6], "optB88-vdW": [-15.2, -14.8, -14.5], "spread": [4.6, 3.6, 3.1]}}]}}, "on_the_layer_with_one_molecule_missing": {"the_layer_alone": {"room_above_the_roomiest_site_Å": 2.0, "work_function_eV": 3.11, "dipole_e_Å": 1.47}, "binding": {"value": {"quantity": "adsorption energy of the whole precursor, which is negative where it binds", "eV": {"r²SCAN+rVV10": -0.44, "optB88-vdW": -0.55, "rev-vdW-DF2": -0.36}, "agreement": "The slab's 3 methods with dispersion agree on the sign, and span 0.19 eV, or 43% of r²SCAN+rVV10's value."}, "held_by": "no bond or hydrogen bond, going by distances", "shortest_distances_Å": {"its Hf to an inhibitor's H": 2.87}, "height_of_its_Hf_above_the_undisturbed_layer's_highest_heavy_atom_Å": 1.5, "bader_charge_of_the_bound_molecule_e": 0.0}, "reactions": [{"sort": "scission of its Hf–Cl bond", "equation": "HfCl₄ → HfCl₃* + Cl*", "outcome": "Its products didn't keep their bonds as DFT relaxed them."}, {"sort": "an attack at the O that anchors the inhibitor, with a ligand going to the face's Mo", "equation": "[C₄H₇O]* + HfCl₄ → Cl* + [C₄H₇O]HfCl₃*"}], "rates": {"celsius": [150, 250, 350], "gas_pressure_Pa": 10, "log10_collisions_with_a_site_per_second": [4.2, 4.1, 4.1], "the_whole_molecule": {"vibrations": "estimated", "entropy_of_adsorption_J_per_mol_K_at_250_C_and_1_bar": -164, "desorption": {"log10_rate_constant_per_second": {"r²SCAN+rVV10": [12.5, "at once", "at once"], "rev-vdW-DF2": ["at once", "at once", "at once"], "optB88-vdW": [11.2, 12.2, 12.9]}}, "log10_share_of_sites_taken_if_it_did_not_react": {"r²SCAN+rVV10": [-8.4, -9.2, -9.7], "rev-vdW-DF2": [-9.4, -10.0, -10.4], "optB88-vdW": [-7.1, -8.1, -8.8], "spread": [2.3, 1.9, 1.6]}}, "reactions": [{"equation": "[C₄H₇O]* + HfCl₄ → Cl* + [C₄H₇O]HfCl₃*, where the inhibitor's group is in square brackets", "note": "By r²SCAN+rVV10 at 150 °C its product mostly falls back, so its rate rests on the assumed further step, and would be higher if that is quicker.", "vibrations": "estimated", "over_its_transition_state_from_the_bound_molecule": {"log10_prefactor_per_second_at_250_C": 12.5, "arrhenius_activation_energy_eV_at_250_C": {"r²SCAN+rVV10": 0.64, "optB88-vdW": 0.65}, "log10_rate_constant_per_second": {"r²SCAN+rVV10": [4.8, 6.3, 7.3], "rev-vdW-DF2": [4.0, 5.7, 6.8], "optB88-vdW": [4.8, 6.2, 7.3], "spread": [0.8, 0.6, 0.5]}}, "log10_reverse_rate_constant_per_second": {"r²SCAN+rVV10": [3.0, 4.9, 6.2], "rev-vdW-DF2": [4.3, 6.0, 7.2], "optB88-vdW": [6.0, 7.4, 8.3], "spread": [3.0, 2.5, 2.1]}, "log10_rate_of_first_reaching_its_product_per_site_per_second": {"r²SCAN+rVV10": [-3.5, -2.9, -2.4], "rev-vdW-DF2": [-5.4, -4.4, -3.6], "optB88-vdW": [-2.3, -1.9, -1.6], "spread": [3.1, 2.5, 2.0]}, "log10_rate_per_site_per_second": {"r²SCAN+rVV10": [-6.5, -7.8, -8.7], "rev-vdW-DF2": [-9.7, -10.4, -10.8], "optB88-vdW": [-8.3, -9.2, -9.9], "spread": [3.2, 2.6, 2.1]}}]}}, "run_times": ["annealing of the layer with the learned potential PET-MAD and D3(BJ), 2 runs (184 to 196 atoms): 1,393 to 1,521 s each on 16 vCPUs (AMD EPYC).", "search for the precursor's poses on the layer with the learned potential PET-MAD and D3(BJ), 2 runs (189 to 201 atoms): 710 to 789 s each on 16 vCPUs (AMD EPYC).", "search for the precursor's reaction in the layer with the learned potential PET-MAD and D3(BJ), 4 runs (189 to 201 atoms): 3,737 to 5,705 s each on 16 vCPUs (AMD EPYC, Intel Xeon).", "r²SCAN+rVV10 relaxation of a molecule in the DFT code, with the learned potential PET-MAD choosing the steps (5 atoms): 19 s on 8 vCPUs (AMD EPYC).", "r²SCAN+rVV10 single point of a molecule in the DFT code, with a search for lower electronic states (5 atoms): 35 s on 8 vCPUs (AMD EPYC).", "r²SCAN+rVV10 relaxation, with the learned potential PET-MAD choosing the steps, 26 runs (184 to 201 atoms): 93 to 3,363 s each on 16 vCPUs (AMD EPYC, Intel Xeon).", "anneals by molecular dynamics, and relaxations with a learned potential, and not DFT, 10 runs (189 to 201 atoms): 135 to 205 s each on one shared H100.", "r²SCAN+rVV10 single point, with a search for lower electronic states, 14 runs (184 to 201 atoms): 1,598 to 5,359 s each on 16 vCPUs (AMD EPYC, Intel Xeon).", "r²SCAN+rVV10 search for a saddle in the DFT code, with the learned potential PET-MAD choosing the steps, 8 runs (189 to 201 atoms): 550 to 8,091 s each on 16 vCPUs (AMD EPYC, Intel Xeon).", "r²SCAN+rVV10 held relaxation, with the learned potential PET-MAD choosing the steps, 3 runs (189 to 201 atoms): 805 to 1,631 s each on 16 vCPUs (Intel Xeon).", "rev-vdW-DF2 single point, with a search for lower electronic states, 12 runs (184 to 201 atoms): 786 to 2,806 s each on 16 vCPUs (AMD EPYC, Intel Xeon).", "optB88-vdW single point, with a search for lower electronic states, 12 runs (184 to 201 atoms): 819 to 2,714 s each on 16 vCPUs (AMD EPYC, Intel Xeon).", "rev-vdW-DF2 single point of a molecule in the DFT code, with a search for lower electronic states (5 atoms): 25 s on 8 vCPUs (AMD EPYC).", "optB88-vdW single point of a molecule in the DFT code, with a search for lower electronic states (5 atoms): 25 s on 8 vCPUs (AMD EPYC).", "a run of the DFT code that needed more memory (189 atoms): 4,792 s on 16 vCPUs (Intel Xeon).", "r²SCAN+rVV10 single point, with a search for lower electronic states (189 atoms): 827 s on 32 vCPUs (AMD EPYC)."]}